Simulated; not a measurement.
{"material": "amorphous Ga₀.₈B₀.₂O₀.₉₁N₀.₃₉ on GaN", "family": "amorphous insulators on GaN and silicon carbide", "design": {"channel": "GaN", "host": "Ga", "guest": "B", "share": 0.2, "nitrogen": 0.3}, "what": "one periodic stack of amorphous Ga₀.₈B₀.₂O₀.₉₁N₀.₃₉ and GaN(0001), with two interfaces", "formula": "Ga168B12H18N146O60", "method": "Quenched from the melt with the learned potential PET-MAD, and partly relaxed in r²SCAN with the channel's inner planes held. The barriers use this stack's line-up, HSE06 edges for the channel, and dielectric-dependent PBE0 edges for the vibrating glass. The channel is two mirrored halves, whose backs are capped with hydrogen and face each other across a gap.", "check_against_measurements": {"summary": "Barriers for holes were compared with 18 photoemission values from three groups, mostly of simple oxides on GaN. A change of insulator within one group's values was 0.63 eV off, against 1.03 eV for predicting no change, but among the metal oxides alone it was hardly better than predicting no change. Barriers for electrons failed the same check (1.6 eV off, no better than no change), and oxynitrides, the interface's own dipole and the other properties are unchecked.", "properties": {"barrier for holes": {"bar": "missed, with an error in a change of 0.63 eV, where 0.5 was allowed and predicting no change gives 1.03", "least_change_taken_as_resolved": "0.65 eV"}}, "failed": {"barrier for electrons": "an error in a change of 1.63 eV, against a bar of 0.50 and 1.60 for predicting no change"}}, "known_limit": "Against 12 measured cases on GaN and SiC, ten of this method's conduction edges were within about 0.8 eV, as often high as low. MgO's was about 3 eV too low, and that of an oxide of Al and Ti 1.5 eV too high. So a change in the barrier for electrons between insulators was no better than predicting none.", "caveats": ["By our own rule, a cell is partly crystallised if its cations' strongest Bragg peak is over half a perfect crystal's. Glassy ones have 0.15 to 0.4 of it, and some lie between.", "The hybrid's gaps of these glasses can miss those of real films by about 2 eV either way. Silica's is 9.9 eV against a measured 8.9 (Afanas'ev and Stesmans, 2000), and MgO's barriers on GaN are 2.3 eV for holes and 0.1 for electrons, against a measured 1.2 and 2.8 (Supardan and colleagues, 2019)."], "against_photoemission": "This very pair wasn't compared. In the check's Ga₂O₃ on GaN, the insulator's conduction edge over the channel's valence edge is 0.38 eV below one group's measured value, and the barrier for holes is within 0.1 eV of one group's measured value. Nitrogen moves the valence edge, and this design may miss by another amount.", "quench_ps": 13.8, "partly_crystallised": false, "strongest_bragg_peak_of_the_cations": 0.168, "barriers_ev": {"electrons": 1.27, "holes": -0.46}, "r2scan_gap_at_one_k_point_ev": 0.855, "largest_force_left_ev_angstrom": 0.092, "structure_from_learned_potential": {"lattice_angstrom": [[9.567, 5.524, 0.0], [-9.567, 5.524, 0.0], [0.0, 0.0, 48.077]], "sites_fractional": [["Ga", 0.0044, 0.501, 0.5815], ["Ga", 0.1603, 0.8332, 0.5839], ["Ga", 0.0033, 0.0038, 0.5759], ["Ga", 0.1702, 0.3337, 0.5865], ["Ga", 0.3382, 0.6717, 0.5806], ["Ga", 0.3423, 0.1685, 0.5861], ["Ga", 0.5054, 0.502, 0.5824], ["Ga", 0.6605, 0.8305, 0.584], ["Ga", 0.5066, 0.0048, 0.5844], ["Ga", 0.6749, 0.336, 0.5866], ["Ga", 0.8375, 0.6737, 0.5811], ["Ga", 0.8408, 0.1722, 0.5843], ["N", 0.1698, 0.6699, 0.5697], ["N", 0.3347, 0.9993, 0.5724], ["N", 0.1752, 0.1682, 0.5705], ["N", 0.3359, 0.5008, 0.5709], ["N", 0.5033, 0.8398, 0.5692], ["N", 0.5068, 0.3338, 0.5713], ["N", 0.6686, 0.6703, 0.5696], ["N", 0.8319, 0.9986, 0.5712], ["N", 0.6727, 0.1707, 0.5706], ["N", 0.8361, 0.5039, 0.5709], ["N", 0.0013, 0.8376, 0.5678], ["N", 0.0069, 0.3341, 0.5698], ["Ga", 0.167, 0.6672, 0.5291], ["Ga", 0.3338, 0.0002, 0.5306], ["Ga", 0.1704, 0.1693, 0.5292], ["Ga", 0.333, 0.4993, 0.5298], ["Ga", 0.5007, 0.835, 0.529], ["Ga", 0.5014, 0.3329, 0.5302], ["Ga", 0.6664, 0.6672, 0.5291], ["Ga", 0.831, 0.9998, 0.5291], ["Ga", 0.6674, 0.1676, 0.5301], ["Ga", 0.8326, 0.4991, 0.5297], ["Ga", 0.0006, 0.8327, 0.5277], ["Ga", 0.0012, 0.3328, 0.5296], ["N", 0.0, 0.5, 0.5163], ["N", 0.1667, 0.8333, 0.5163], ["N", 0.0, 0.0, 0.5163], ["N", 0.1667, 0.3333, 0.5163], ["N", 0.3333, 0.6667, 0.5163], ["N", 0.3333, 0.1667, 0.5163], ["N", 0.5, 0.5, 0.5163], ["N", 0.6667, 0.8333, 0.5163], ["N", 0.5, 0.0, 0.5163], ["N", 0.6667, 0.3333, 0.5163], ["N", 0.8333, 0.6667, 0.5163], ["N", 0.8333, 0.1667, 0.5163], ["Ga", 0.0, 0.5, 0.4756], ["Ga", 0.1667, 0.8333, 0.4756], ["Ga", 0.0, 0.0, 0.4756], ["Ga", 0.1667, 0.3333, 0.4756], ["Ga", 0.3333, 0.6667, 0.4756], ["Ga", 0.3333, 0.1667, 0.4756], ["Ga", 0.5, 0.5, 0.4756], ["Ga", 0.6667, 0.8333, 0.4756], ["Ga", 0.5, 0.0, 0.4756], ["Ga", 0.6667, 0.3333, 0.4756], ["Ga", 0.8333, 0.6667, 0.4756], ["Ga", 0.8333, 0.1667, 0.4756], ["N", 0.1667, 0.6667, 0.4622], ["N", 0.3333, 1.0, 0.4622], ["N", 0.1667, 0.1667, 0.4622], ["N", 0.3333, 0.5, 0.4622], ["N", 0.5, 0.8333, 0.4622], ["N", 0.5, 0.3333, 0.4622], ["N", 0.6667, 0.6667, 0.4622], ["N", 0.8333, 1.0, 0.4622], ["N", 0.6667, 0.1667, 0.4622], ["N", 0.8333, 0.5, 0.4622], ["N", 0.0, 0.8333, 0.4622], ["N", 1.0, 0.3333, 0.4622], ["Ga", 0.1667, 0.6667, 0.4215], ["Ga", 0.3333, 1.0, 0.4215], ["Ga", 0.1667, 0.1667, 0.4215], ["Ga", 0.3333, 0.5, 0.4215], ["Ga", 0.5, 0.8333, 0.4215], ["Ga", 0.5, 0.3333, 0.4215], ["Ga", 0.6667, 0.6667, 0.4215], ["Ga", 0.8333, 1.0, 0.4215], ["Ga", 0.6667, 0.1667, 0.4215], ["Ga", 0.8333, 0.5, 0.4215], ["Ga", 0.0, 0.8333, 0.4215], ["Ga", 1.0, 0.3333, 0.4215], ["N", 0.0, 0.5, 0.4082], ["N", 0.1667, 0.8333, 0.4082], ["N", 0.0, 0.0, 0.4082], ["N", 0.1667, 0.3333, 0.4082], ["N", 0.3333, 0.6667, 0.4082], ["N", 0.3333, 0.1667, 0.4082], ["N", 0.5, 0.5, 0.4082], ["N", 0.6667, 0.8333, 0.4082], ["N", 0.5, 0.0, 0.4082], ["N", 0.6667, 0.3333, 0.4082], ["N", 0.8333, 0.6667, 0.4082], ["N", 0.8333, 0.1667, 0.4082], ["Ga", 0.0, 0.5, 0.3675], ["Ga", 0.1667, 0.8333, 0.3675], ["Ga", 0.0, 0.0, 0.3675], ["Ga", 0.1667, 0.3333, 0.3675], ["Ga", 0.3333, 0.6667, 0.3675], ["Ga", 0.3333, 0.1667, 0.3675], ["Ga", 0.5, 0.5, 0.3675], ["Ga", 0.6667, 0.8333, 0.3675], ["Ga", 0.5, 0.0, 0.3675], ["Ga", 0.6667, 0.3333, 0.3675], ["Ga", 0.8333, 0.6667, 0.3675], ["Ga", 0.8333, 0.1667, 0.3675], ["N", 0.1667, 0.6667, 0.3542], ["N", 0.3333, 1.0, 0.3542], ["N", 0.1667, 0.1667, 0.3542], ["N", 0.3333, 0.5, 0.3542], ["N", 0.5, 0.8333, 0.3542], ["N", 0.5, 0.3333, 0.3542], ["N", 0.6667, 0.6667, 0.3542], ["N", 0.8333, 1.0, 0.3542], ["N", 0.6667, 0.1667, 0.3542], ["N", 0.8333, 0.5, 0.3542], ["N", 0.0, 0.8333, 0.3542], ["N", 1.0, 0.3333, 0.3542], ["H", 0.3333, 1.0, 0.333], ["H", 0.1667, 0.1667, 0.333], ["H", 0.3333, 0.5, 0.333], ["H", 0.5, 0.8333, 0.333], ["H", 0.6667, 0.6667, 0.333], ["H", 0.6667, 0.1667, 0.333], ["H", 0.8333, 0.5, 0.333], ["H", 0.0, 0.8333, 0.333], ["H", 1.0, 0.3333, 0.333], ["Ga", 0.9985, 0.4993, 0.9975], ["Ga", 0.1631, 0.828, 0.9991], ["Ga", 0.9941, 0.9932, 0.0006], ["Ga", 0.1634, 0.3255, 0.0004], ["Ga", 0.3367, 0.6589, 0.0026], ["Ga", 0.3371, 0.1651, 0.0012], ["Ga", 0.5039, 0.4897, 0.0039], ["Ga", 0.6666, 0.831, 0.0025], ["Ga", 0.5023, 0.9953, 0.9994], ["Ga", 0.6643, 0.3255, 0.0009], ["Ga", 0.8312, 0.6651, 0.9997], ["Ga", 0.8301, 0.1644, 0.9972], ["N", 0.1691, 0.6642, 0.0122], ["N", 0.3329, 0.9939, 0.0118], ["N", 0.1645, 0.159, 0.0124], ["N", 0.3318, 0.4884, 0.0142], ["N", 0.4999, 0.8305, 0.0141], ["N", 0.5004, 0.3241, 0.016], ["N", 0.6647, 0.6628, 0.0143], ["N", 0.832, 0.001, 0.0138], ["N", 0.6654, 0.1609, 0.0135], ["N", 0.83, 0.4972, 0.0122], ["N", 0.9994, 0.8291, 0.0137], ["N", 0.9991, 0.3319, 0.0116], ["Ga", 0.1663, 0.6663, 0.0536], ["Ga", 0.3335, 0.9987, 0.0535], ["Ga", 0.1663, 0.1656, 0.0539], ["Ga", 0.3327, 0.498, 0.0547], ["Ga", 0.5004, 0.8339, 0.0546], ["Ga", 0.5004, 0.3317, 0.0555], ["Ga", 0.6672, 0.6666, 0.0548], ["Ga", 0.8336, 0.0015, 0.0542], ["Ga", 0.6669, 0.1657, 0.0539], ["Ga", 0.833, 0.4998, 0.0535], ["Ga", 0.0001, 0.8328, 0.0541], ["Ga", 0.9992, 0.3331, 0.0531], ["N", 0.0, 0.5, 0.0673], ["N", 0.1667, 0.8333, 0.0673], ["N", 0.0, 0.0, 0.0673], ["N", 0.1667, 0.3333, 0.0673], ["N", 0.3333, 0.6667, 0.0673], ["N", 0.3333, 0.1667, 0.0673], ["N", 0.5, 0.5, 0.0673], ["N", 0.6667, 0.8333, 0.0673], ["N", 0.5, 0.0, 0.0673], ["N", 0.6667, 0.3333, 0.0673], ["N", 0.8333, 0.6667, 0.0673], ["N", 0.8333, 0.1667, 0.0673], ["Ga", 0.0, 0.5, 0.108], ["Ga", 0.1667, 0.8333, 0.108], ["Ga", 0.0, 0.0, 0.108], ["Ga", 0.1667, 0.3333, 0.108], ["Ga", 0.3333, 0.6667, 0.108], ["Ga", 0.3333, 0.1667, 0.108], ["Ga", 0.5, 0.5, 0.108], ["Ga", 0.6667, 0.8333, 0.108], ["Ga", 0.5, 0.0, 0.108], ["Ga", 0.6667, 0.3333, 0.108], ["Ga", 0.8333, 0.6667, 0.108], ["Ga", 0.8333, 0.1667, 0.108], ["N", 0.1667, 0.6667, 0.1214], ["N", 0.3333, 1.0, 0.1214], ["N", 0.1667, 0.1667, 0.1214], ["N", 0.3333, 0.5, 0.1214], ["N", 0.5, 0.8333, 0.1214], ["N", 0.5, 0.3333, 0.1214], ["N", 0.6667, 0.6667, 0.1214], ["N", 0.8333, 1.0, 0.1214], ["N", 0.6667, 0.1667, 0.1214], ["N", 0.8333, 0.5, 0.1214], ["N", 0.0, 0.8333, 0.1214], ["N", 1.0, 0.3333, 0.1214], ["Ga", 0.1667, 0.6667, 0.1621], ["Ga", 0.3333, 1.0, 0.1621], ["Ga", 0.1667, 0.1667, 0.1621], ["Ga", 0.3333, 0.5, 0.1621], ["Ga", 0.5, 0.8333, 0.1621], ["Ga", 0.5, 0.3333, 0.1621], ["Ga", 0.6667, 0.6667, 0.1621], ["Ga", 0.8333, 1.0, 0.1621], ["Ga", 0.6667, 0.1667, 0.1621], ["Ga", 0.8333, 0.5, 0.1621], ["Ga", 0.0, 0.8333, 0.1621], ["Ga", 1.0, 0.3333, 0.1621], ["N", 0.0, 0.5, 0.1754], ["N", 0.1667, 0.8333, 0.1754], ["N", 0.0, 0.0, 0.1754], ["N", 0.1667, 0.3333, 0.1754], ["N", 0.3333, 0.6667, 0.1754], ["N", 0.3333, 0.1667, 0.1754], ["N", 0.5, 0.5, 0.1754], ["N", 0.6667, 0.8333, 0.1754], ["N", 0.5, 0.0, 0.1754], ["N", 0.6667, 0.3333, 0.1754], ["N", 0.8333, 0.6667, 0.1754], ["N", 0.8333, 0.1667, 0.1754], ["Ga", 0.0, 0.5, 0.2161], ["Ga", 0.1667, 0.8333, 0.2161], ["Ga", 0.0, 0.0, 0.2161], ["Ga", 0.1667, 0.3333, 0.2161], ["Ga", 0.3333, 0.6667, 0.2161], ["Ga", 0.3333, 0.1667, 0.2161], ["Ga", 0.5, 0.5, 0.2161], ["Ga", 0.6667, 0.8333, 0.2161], ["Ga", 0.5, 0.0, 0.2161], ["Ga", 0.6667, 0.3333, 0.2161], ["Ga", 0.8333, 0.6667, 0.2161], ["Ga", 0.8333, 0.1667, 0.2161], ["N", 0.1667, 0.6667, 0.2294], ["N", 0.3333, 1.0, 0.2294], ["N", 0.1667, 0.1667, 0.2294], ["N", 0.3333, 0.5, 0.2294], ["N", 0.5, 0.8333, 0.2294], ["N", 0.5, 0.3333, 0.2294], ["N", 0.6667, 0.6667, 0.2294], ["N", 0.8333, 1.0, 0.2294], ["N", 0.6667, 0.1667, 0.2294], ["N", 0.8333, 0.5, 0.2294], ["N", 0.0, 0.8333, 0.2294], ["N", 1.0, 0.3333, 0.2294], ["H", 0.3333, 1.0, 0.2506], ["H", 0.1667, 0.1667, 0.2506], ["H", 0.3333, 0.5, 0.2506], ["H", 0.5, 0.8333, 0.2506], ["H", 0.6667, 0.6667, 0.2506], ["H", 0.6667, 0.1667, 0.2506], ["H", 0.8333, 0.5, 0.2506], ["H", 0.0, 0.8333, 0.2506], ["H", 1.0, 0.3333, 0.2506], ["O", 0.4765, 0.2953, 0.7628], ["O", 0.7217, 0.4171, 0.752], ["Ga", 0.9835, 0.6496, 0.879], ["Ga", 0.0228, 0.2102, 0.6454], ["O", 0.4332, 0.1298, 0.8139], ["B", 0.4664, 0.7271, 0.6356], ["O", 0.3612, 0.5014, 0.9153], ["Ga", 0.9974, 0.9431, 0.7249], ["O", 0.0909, 0.6368, 0.7797], ["O", 0.5651, 0.4297, 0.721], ["Ga", 0.6422, 0.2422, 0.8161], ["O", 0.6592, 0.1779, 0.7808], ["Ga", 0.3322, 0.6807, 0.8454], ["Ga", 0.4717, 0.2928, 0.6943], ["O", 0.6385, 0.418, 0.8149], ["N", 0.9256, 0.398, 0.7452], ["O", 0.0609, 0.8574, 0.8723], ["B", 0.198, 0.643, 0.6935], ["O", 0.7074, 0.6937, 0.854], ["O", 0.6835, 0.4273, 0.873], ["O", 0.6505, 0.6666, 0.9037], ["N", 0.319, 0.9579, 0.7531], ["O", 0.164, 0.5349, 0.8277], ["N", 0.1121, 0.0848, 0.7528], ["Ga", 0.6631, 0.1577, 0.9421], ["Ga", 0.6081, 0.9959, 0.871], ["B", 0.5063, 0.3131, 0.9511], ["Ga", 0.6626, 0.6926, 0.7438], ["Ga", 0.6935, 0.0061, 0.6384], ["B", 0.7074, 0.8211, 0.8436], ["O", 0.388, 0.1946, 0.6252], ["Ga", 0.0581, 0.8491, 0.8321], ["Ga", 0.7645, 0.0171, 0.7444], ["Ga", 0.6749, 0.6745, 0.6378], ["N", 0.3195, 0.3285, 0.8111], ["Ga", 0.1151, 0.5275, 0.7522], ["N", 0.4976, 0.6519, 0.7203], ["Ga", 0.4499, 0.7949, 0.7255], ["B", 0.6755, 0.7413, 0.8809], ["Ga", 0.0979, 0.4787, 0.8953], ["N", 0.7181, 0.0325, 0.6766], ["N", 0.5208, 0.34, 0.9213], ["N", 0.4369, 0.7594, 0.9123], ["N", 0.8555, 0.1732, 0.6237], ["N", 0.9144, 0.1447, 0.7695], ["Ga", 0.6734, 0.5088, 0.908], ["Ga", 0.4027, 0.9586, 0.8269], ["O", 0.0853, 0.8732, 0.7045], ["O", 0.3622, 0.177, 0.9618], ["N", 0.4001, 0.3857, 0.6751], ["Ga", 0.557, 0.7729, 0.795], ["Ga", 0.483, 0.2023, 0.8935], ["N", 0.1845, 0.3037, 0.6243], ["B", 0.8429, 0.0321, 0.6853], ["Ga", 0.3824, 0.5456, 0.7519], ["B", 0.3735, 0.6175, 0.9029], ["N", 0.5859, 0.9947, 0.7309], ["O", 0.9953, 0.5298, 0.9609], ["O", 0.8237, 0.7146, 0.9627], ["O", 0.4013, 0.6504, 0.9671], ["B", 0.8405, 0.4528, 0.7348], ["O", 0.4108, 0.9926, 0.6759], ["Ga", 0.4948, 0.42, 0.7945], ["Ga", 0.276, 0.9423, 0.7061], ["O", 0.5015, 0.4384, 0.9656], ["B", 0.5892, 0.3806, 0.7447], ["O", 0.1478, 0.5163, 0.708], ["O", 0.2112, 0.8386, 0.8176], ["N", 0.2014, 0.4211, 0.7662], ["O", 0.0736, 0.2773, 0.7098], ["Ga", 0.2632, 0.8045, 0.7801], ["Ga", 0.2566, 0.454, 0.8075], ["Ga", 0.8531, 0.2812, 0.7763], ["O", 0.3425, 0.1378, 0.7136], ["O", 0.7, 0.3276, 0.6254], ["N", 0.6825, 0.8677, 0.87], ["O", 0.1465, 0.8415, 0.9595], ["N", 0.0924, 0.0253, 0.8199], ["N", 0.5417, 0.5876, 0.7747], ["Ga", 0.238, 0.0158, 0.9429], ["O", 0.0172, 0.4949, 0.62], ["Ga", 0.1894, 0.0254, 0.8861], ["B", 0.8239, 0.8381, 0.9604], ["N", 0.6731, 0.1568, 0.8472], ["Ga", 0.8692, 0.3448, 0.6385], ["Ga", 0.1115, 0.2281, 0.9293], ["O", 0.9439, 0.9655, 0.9628], ["Ga", 0.5885, 0.0693, 0.6941], ["O", 0.8354, 0.7542, 0.7273], ["N", 0.4598, 0.8835, 0.7953], ["O", 0.87, 0.5259, 0.7107], ["Ga", 0.3591, 0.3492, 0.6386], ["Ga", 0.0171, 0.0629, 0.7894], ["B", 0.9681, 0.7394, 0.6347], ["O", 0.287, 0.7672, 0.7068], ["O", 0.9974, 0.3461, 0.6699], ["O", 0.6167, 0.2887, 0.963], ["O", 0.4463, 0.6725, 0.6608], ["N", 0.131, 0.6686, 0.9045], ["N", 0.4045, 0.8672, 0.8606], ["O", 0.4234, 0.6298, 0.8201], ["O", 0.6909, 0.8345, 0.9621], ["O", 0.1961, 0.331, 0.961], ["Ga", 0.3168, 0.8224, 0.8977], ["Ga", 0.3028, 0.1201, 0.752], ["O", 0.5236, 0.9768, 0.9603], ["Ga", 0.5092, 0.022, 0.7659], ["O", 0.939, 0.4435, 0.8759], ["O", 0.8627, 0.0017, 0.7132], ["O", 0.9476, 0.0519, 0.6671], ["N", 0.9402, 0.6458, 0.8382], ["Ga", 0.0108, 0.5507, 0.8148], ["N", 0.6303, 0.1476, 0.9025], ["Ga", 0.7415, 0.5453, 0.8418], ["Ga", 0.496, 0.5711, 0.686], ["O", 0.5398, 0.0252, 0.6234], ["O", 0.6898, 0.6512, 0.675], ["N", 0.6174, 0.8087, 0.6242], ["O", 0.3236, 0.6887, 0.7547], ["O", 0.5235, 0.5115, 0.6209], ["O", 0.3139, 0.9857, 0.911], ["O", 0.1538, 0.6335, 0.6683], ["O", 0.0457, 0.3021, 0.906], ["Ga", 0.5056, 0.1472, 0.6452], ["O", 0.8468, 0.7246, 0.6192], ["O", 0.9434, 0.6917, 0.6606], ["O", 0.6864, 0.8509, 0.7627], ["Ga", 0.3735, 0.4837, 0.9514], ["O", 0.7183, 0.8554, 0.8173], ["O", 0.8186, 0.1835, 0.9599], ["O", 0.8706, 0.6163, 0.9118], ["Ga", 0.7602, 0.2923, 0.8751], ["B", 0.0666, 0.378, 0.6958], ["Ga", 0.0862, 0.2469, 0.747], ["Ga", 0.2917, 0.1694, 0.8297], ["Ga", 0.0233, 0.6649, 0.9372], ["O", 0.6017, 0.242, 0.6789], ["O", 0.8691, 0.3715, 0.8093], ["O", 0.348, 0.707, 0.6198], ["N", 0.3381, 0.159, 0.8672], ["Ga", 0.1652, 0.6724, 0.6333], ["N", 0.1003, 0.7879, 0.6206], ["Ga", 0.5207, 0.8147, 0.9464], ["O", 0.2882, 0.574, 0.8784], ["O", 0.1415, 0.0841, 0.9206], ["Ga", 0.8564, 0.6668, 0.6943]]}, "structure_after_r2scan": {"lattice_angstrom": [[9.567, 5.524, 0.0], [-9.567, 5.524, 0.0], [0.0, 0.0, 48.077]], "sites_fractional": [["Ga", 0.0047, 0.5032, 0.5819], ["Ga", 0.1596, 0.8325, 0.5849], ["Ga", 0.0037, 0.0054, 0.5769], ["Ga", 0.1667, 0.3347, 0.5867], ["Ga", 0.3387, 0.6733, 0.5808], ["Ga", 0.34, 0.1694, 0.5862], ["Ga", 0.5055, 0.5035, 0.5829], ["Ga", 0.6621, 0.8339, 0.5839], ["Ga", 0.5042, 0.0063, 0.5847], ["Ga", 0.676, 0.3393, 0.5869], ["Ga", 0.8372, 0.6739, 0.5825], ["Ga", 0.8392, 0.174, 0.5844], ["N", 0.1704, 0.6714, 0.5696], ["N", 0.3326, 0.9998, 0.5724], ["N", 0.1745, 0.1703, 0.5705], ["N", 0.3352, 0.5016, 0.5709], ["N", 0.5035, 0.842, 0.569], ["N", 0.506, 0.3349, 0.5715], ["N", 0.6697, 0.6718, 0.5698], ["N", 0.8332, 0.0015, 0.5709], ["N", 0.6707, 0.1716, 0.5707], ["N", 0.8379, 0.5072, 0.5705], ["N", 0.0008, 0.8382, 0.5685], ["N", 0.0051, 0.3356, 0.5697], ["Ga", 0.1669, 0.6673, 0.5294], ["Ga", 0.3334, 0.0, 0.5308], ["Ga", 0.1702, 0.1695, 0.5295], ["Ga", 0.3329, 0.4993, 0.5301], ["Ga", 0.5006, 0.8354, 0.5291], ["Ga", 0.5015, 0.3331, 0.5306], ["Ga", 0.6669, 0.6673, 0.5295], ["Ga", 0.8314, 0.0002, 0.5294], ["Ga", 0.6671, 0.1678, 0.5304], ["Ga", 0.833, 0.5, 0.5299], ["Ga", 0.0003, 0.8326, 0.5284], ["Ga", 0.0011, 0.3333, 0.5297], ["N", 0.0, 0.5, 0.5163], ["N", 0.1667, 0.8333, 0.5163], ["N", 0.0, 0.0, 0.5163], ["N", 0.1667, 0.3333, 0.5163], ["N", 0.3333, 0.6667, 0.5163], ["N", 0.3333, 0.1667, 0.5163], ["N", 0.5, 0.5, 0.5163], ["N", 0.6667, 0.8333, 0.5163], ["N", 0.5, 0.0, 0.5163], ["N", 0.6667, 0.3333, 0.5163], ["N", 0.8333, 0.6667, 0.5163], ["N", 0.8333, 0.1667, 0.5163], ["Ga", 0.0, 0.5, 0.4756], ["Ga", 0.1667, 0.8333, 0.4756], ["Ga", 0.0, 0.0, 0.4756], ["Ga", 0.1667, 0.3333, 0.4756], ["Ga", 0.3333, 0.6667, 0.4756], ["Ga", 0.3333, 0.1667, 0.4756], ["Ga", 0.5, 0.5, 0.4756], ["Ga", 0.6667, 0.8333, 0.4756], ["Ga", 0.5, 0.0, 0.4756], ["Ga", 0.6667, 0.3333, 0.4756], ["Ga", 0.8333, 0.6667, 0.4756], ["Ga", 0.8333, 0.1667, 0.4756], ["N", 0.1667, 0.6667, 0.4622], ["N", 0.3333, 1.0, 0.4622], ["N", 0.1667, 0.1667, 0.4622], ["N", 0.3333, 0.5, 0.4622], ["N", 0.5, 0.8333, 0.4622], ["N", 0.5, 0.3333, 0.4622], ["N", 0.6667, 0.6667, 0.4622], ["N", 0.8333, 1.0, 0.4622], ["N", 0.6667, 0.1667, 0.4622], ["N", 0.8333, 0.5, 0.4622], ["N", 0.0, 0.8333, 0.4622], ["N", 1.0, 0.3333, 0.4622], ["Ga", 0.1667, 0.6667, 0.4215], ["Ga", 0.3333, 1.0, 0.4215], ["Ga", 0.1667, 0.1667, 0.4215], ["Ga", 0.3333, 0.5, 0.4215], ["Ga", 0.5, 0.8333, 0.4215], ["Ga", 0.5, 0.3333, 0.4215], ["Ga", 0.6667, 0.6667, 0.4215], ["Ga", 0.8333, 1.0, 0.4215], ["Ga", 0.6667, 0.1667, 0.4215], ["Ga", 0.8333, 0.5, 0.4215], ["Ga", 0.0, 0.8333, 0.4215], ["Ga", 1.0, 0.3333, 0.4215], ["N", 0.0, 0.5, 0.4082], ["N", 0.1667, 0.8333, 0.4082], ["N", 0.0, 0.0, 0.4082], ["N", 0.1667, 0.3333, 0.4082], ["N", 0.3333, 0.6667, 0.4082], ["N", 0.3333, 0.1667, 0.4082], ["N", 0.5, 0.5, 0.4082], ["N", 0.6667, 0.8333, 0.4082], ["N", 0.5, 0.0, 0.4082], ["N", 0.6667, 0.3333, 0.4082], ["N", 0.8333, 0.6667, 0.4082], ["N", 0.8333, 0.1667, 0.4082], ["Ga", 0.0, 0.5, 0.3675], ["Ga", 0.1667, 0.8333, 0.3675], ["Ga", 0.0, 0.0, 0.3675], ["Ga", 0.1667, 0.3333, 0.3675], ["Ga", 0.3333, 0.6667, 0.3675], ["Ga", 0.3333, 0.1667, 0.3675], ["Ga", 0.5, 0.5, 0.3675], ["Ga", 0.6667, 0.8333, 0.3675], ["Ga", 0.5, 0.0, 0.3675], ["Ga", 0.6667, 0.3333, 0.3675], ["Ga", 0.8333, 0.6667, 0.3675], ["Ga", 0.8333, 0.1667, 0.3675], ["N", 0.1667, 0.6667, 0.3542], ["N", 0.3333, 1.0, 0.3542], ["N", 0.1667, 0.1667, 0.3542], ["N", 0.3333, 0.5, 0.3542], ["N", 0.5, 0.8333, 0.3542], ["N", 0.5, 0.3333, 0.3542], ["N", 0.6667, 0.6667, 0.3542], ["N", 0.8333, 1.0, 0.3542], ["N", 0.6667, 0.1667, 0.3542], ["N", 0.8333, 0.5, 0.3542], ["N", 0.0, 0.8333, 0.3542], ["N", 1.0, 0.3333, 0.3542], ["H", 0.3333, 1.0, 0.333], ["H", 0.1667, 0.1667, 0.333], ["H", 0.3333, 0.5, 0.333], ["H", 0.5, 0.8333, 0.333], ["H", 0.6667, 0.6667, 0.333], ["H", 0.6667, 0.1667, 0.333], ["H", 0.8333, 0.5, 0.333], ["H", 0.0, 0.8333, 0.333], ["H", 1.0, 0.3333, 0.333], ["Ga", 0.9958, 0.501, 0.9972], ["Ga", 0.1604, 0.8296, 0.9985], ["Ga", 0.9908, 0.9933, 0.0003], ["Ga", 0.1618, 0.3274, 0.9997], ["Ga", 0.3345, 0.6603, 0.0023], ["Ga", 0.3349, 0.1662, 0.001], ["Ga", 0.501, 0.4916, 0.0038], ["Ga", 0.6634, 0.8317, 0.0019], ["Ga", 0.4999, 0.9962, 0.999], ["Ga", 0.6613, 0.3267, 0.0004], ["Ga", 0.8289, 0.6653, 0.9996], ["Ga", 0.8266, 0.1657, 0.9968], ["N", 0.1672, 0.6659, 0.0121], ["N", 0.3308, 0.9949, 0.0119], ["N", 0.1619, 0.16, 0.0122], ["N", 0.3295, 0.4899, 0.0143], ["N", 0.4982, 0.8317, 0.0141], ["N", 0.4981, 0.3256, 0.0159], ["N", 0.6629, 0.6644, 0.0143], ["N", 0.8291, 0.0018, 0.0136], ["N", 0.6624, 0.1623, 0.0135], ["N", 0.8272, 0.4975, 0.0124], ["N", 0.9969, 0.8297, 0.0137], ["N", 0.9972, 0.3332, 0.0113], ["Ga", 0.166, 0.6666, 0.0533], ["Ga", 0.3332, 0.9987, 0.0532], ["Ga", 0.1658, 0.1658, 0.0536], ["Ga", 0.3323, 0.4982, 0.0546], ["Ga", 0.5003, 0.8341, 0.0544], ["Ga", 0.5003, 0.3318, 0.0553], ["Ga", 0.6671, 0.667, 0.0546], ["Ga", 0.833, 0.0016, 0.0538], ["Ga", 0.6665, 0.1659, 0.0536], ["Ga", 0.8325, 0.4998, 0.0533], ["Ga", 0.9998, 0.8329, 0.0539], ["Ga", 0.9989, 0.3333, 0.0527], ["N", 0.0, 0.5, 0.0673], ["N", 0.1667, 0.8333, 0.0673], ["N", 0.0, 0.0, 0.0673], ["N", 0.1667, 0.3333, 0.0673], ["N", 0.3333, 0.6667, 0.0673], ["N", 0.3333, 0.1667, 0.0673], ["N", 0.5, 0.5, 0.0673], ["N", 0.6667, 0.8333, 0.0673], ["N", 0.5, 0.0, 0.0673], ["N", 0.6667, 0.3333, 0.0673], ["N", 0.8333, 0.6667, 0.0673], ["N", 0.8333, 0.1667, 0.0673], ["Ga", 0.0, 0.5, 0.108], ["Ga", 0.1667, 0.8333, 0.108], ["Ga", 0.0, 0.0, 0.108], ["Ga", 0.1667, 0.3333, 0.108], ["Ga", 0.3333, 0.6667, 0.108], ["Ga", 0.3333, 0.1667, 0.108], ["Ga", 0.5, 0.5, 0.108], ["Ga", 0.6667, 0.8333, 0.108], ["Ga", 0.5, 0.0, 0.108], ["Ga", 0.6667, 0.3333, 0.108], ["Ga", 0.8333, 0.6667, 0.108], ["Ga", 0.8333, 0.1667, 0.108], ["N", 0.1667, 0.6667, 0.1214], ["N", 0.3333, 1.0, 0.1214], ["N", 0.1667, 0.1667, 0.1214], ["N", 0.3333, 0.5, 0.1214], ["N", 0.5, 0.8333, 0.1214], ["N", 0.5, 0.3333, 0.1214], ["N", 0.6667, 0.6667, 0.1214], ["N", 0.8333, 1.0, 0.1214], ["N", 0.6667, 0.1667, 0.1214], ["N", 0.8333, 0.5, 0.1214], ["N", 0.0, 0.8333, 0.1214], ["N", 1.0, 0.3333, 0.1214], ["Ga", 0.1667, 0.6667, 0.1621], ["Ga", 0.3333, 1.0, 0.1621], ["Ga", 0.1667, 0.1667, 0.1621], ["Ga", 0.3333, 0.5, 0.1621], ["Ga", 0.5, 0.8333, 0.1621], ["Ga", 0.5, 0.3333, 0.1621], ["Ga", 0.6667, 0.6667, 0.1621], ["Ga", 0.8333, 1.0, 0.1621], ["Ga", 0.6667, 0.1667, 0.1621], ["Ga", 0.8333, 0.5, 0.1621], ["Ga", 0.0, 0.8333, 0.1621], ["Ga", 1.0, 0.3333, 0.1621], ["N", 0.0, 0.5, 0.1754], ["N", 0.1667, 0.8333, 0.1754], ["N", 0.0, 0.0, 0.1754], ["N", 0.1667, 0.3333, 0.1754], ["N", 0.3333, 0.6667, 0.1754], ["N", 0.3333, 0.1667, 0.1754], ["N", 0.5, 0.5, 0.1754], ["N", 0.6667, 0.8333, 0.1754], ["N", 0.5, 0.0, 0.1754], ["N", 0.6667, 0.3333, 0.1754], ["N", 0.8333, 0.6667, 0.1754], ["N", 0.8333, 0.1667, 0.1754], ["Ga", 0.0, 0.5, 0.2161], ["Ga", 0.1667, 0.8333, 0.2161], ["Ga", 0.0, 0.0, 0.2161], ["Ga", 0.1667, 0.3333, 0.2161], ["Ga", 0.3333, 0.6667, 0.2161], ["Ga", 0.3333, 0.1667, 0.2161], ["Ga", 0.5, 0.5, 0.2161], ["Ga", 0.6667, 0.8333, 0.2161], ["Ga", 0.5, 0.0, 0.2161], ["Ga", 0.6667, 0.3333, 0.2161], ["Ga", 0.8333, 0.6667, 0.2161], ["Ga", 0.8333, 0.1667, 0.2161], ["N", 0.1667, 0.6667, 0.2294], ["N", 0.3333, 1.0, 0.2294], ["N", 0.1667, 0.1667, 0.2294], ["N", 0.3333, 0.5, 0.2294], ["N", 0.5, 0.8333, 0.2294], ["N", 0.5, 0.3333, 0.2294], ["N", 0.6667, 0.6667, 0.2294], ["N", 0.8333, 1.0, 0.2294], ["N", 0.6667, 0.1667, 0.2294], ["N", 0.8333, 0.5, 0.2294], ["N", 0.0, 0.8333, 0.2294], ["N", 1.0, 0.3333, 0.2294], ["H", 0.3333, 1.0, 0.2506], ["H", 0.1667, 0.1667, 0.2506], ["H", 0.3333, 0.5, 0.2506], ["H", 0.5, 0.8333, 0.2506], ["H", 0.6667, 0.6667, 0.2506], ["H", 0.6667, 0.1667, 0.2506], ["H", 0.8333, 0.5, 0.2506], ["H", 0.0, 0.8333, 0.2506], ["H", 1.0, 0.3333, 0.2506], ["O", 0.4502, 0.2968, 0.763], ["O", 0.698, 0.4293, 0.754], ["Ga", 0.9671, 0.6569, 0.8787], ["Ga", 0.0123, 0.2126, 0.6462], ["O", 0.4057, 0.131, 0.8143], ["B", 0.4723, 0.733, 0.6346], ["O", 0.3487, 0.5024, 0.9146], ["Ga", 0.9702, 0.9457, 0.7269], ["O", 0.0651, 0.6375, 0.7797], ["O", 0.542, 0.425, 0.7207], ["Ga", 0.6128, 0.2441, 0.8164], ["O", 0.6303, 0.1807, 0.7809], ["Ga", 0.3092, 0.6836, 0.8454], ["Ga", 0.4493, 0.2888, 0.6942], ["O", 0.6087, 0.4189, 0.816], ["N", 0.8941, 0.3952, 0.7463], ["O", 0.0473, 0.8638, 0.8725], ["B", 0.1839, 0.6406, 0.6935], ["O", 0.684, 0.6965, 0.8541], ["O", 0.6614, 0.4283, 0.8736], ["O", 0.6388, 0.6766, 0.9043], ["N", 0.2908, 0.9583, 0.7529], ["O", 0.1389, 0.5384, 0.8282], ["N", 0.0891, 0.0894, 0.7536], ["Ga", 0.6554, 0.1615, 0.9413], ["Ga", 0.5868, 0.0004, 0.8703], ["B", 0.5007, 0.3182, 0.9511], ["Ga", 0.6395, 0.6952, 0.7447], ["Ga", 0.6863, 0.013, 0.6385], ["B", 0.6829, 0.8242, 0.8438], ["O", 0.3716, 0.1896, 0.6252], ["Ga", 0.034, 0.8535, 0.8324], ["Ga", 0.7386, 0.0199, 0.7452], ["Ga", 0.6724, 0.6791, 0.6391], ["N", 0.2902, 0.3292, 0.8108], ["Ga", 0.0839, 0.5248, 0.7524], ["N", 0.4754, 0.653, 0.7203], ["Ga", 0.426, 0.795, 0.7257], ["B", 0.6579, 0.748, 0.881], ["Ga", 0.0813, 0.4849, 0.8943], ["N", 0.6984, 0.0335, 0.6767], ["N", 0.5103, 0.3482, 0.9217], ["N", 0.4187, 0.7593, 0.9124], ["N", 0.8486, 0.1769, 0.6237], ["N", 0.8885, 0.1463, 0.7705], ["Ga", 0.6606, 0.518, 0.9084], ["Ga", 0.3756, 0.9591, 0.8266], ["O", 0.0523, 0.8704, 0.7051], ["O", 0.3571, 0.1794, 0.962], ["N", 0.3886, 0.3911, 0.6752], ["Ga", 0.5305, 0.7757, 0.795], ["Ga", 0.4768, 0.2224, 0.8917], ["N", 0.1738, 0.3014, 0.6245], ["B", 0.823, 0.0352, 0.6861], ["Ga", 0.3573, 0.5483, 0.7522], ["B", 0.3567, 0.6184, 0.9026], ["N", 0.5602, 0.9953, 0.731], ["O", 0.9885, 0.5381, 0.9612], ["O", 0.8174, 0.7122, 0.9628], ["O", 0.3984, 0.6531, 0.9669], ["B", 0.8156, 0.4583, 0.7368], ["O", 0.3787, 0.977, 0.6765], ["Ga", 0.4674, 0.4215, 0.7947], ["Ga", 0.2462, 0.9372, 0.709], ["O", 0.4961, 0.4423, 0.9661], ["B", 0.5653, 0.3839, 0.7455], ["O", 0.1053, 0.5175, 0.7087], ["O", 0.1844, 0.8403, 0.8174], ["N", 0.1747, 0.4239, 0.7663], ["O", 0.0497, 0.282, 0.7104], ["Ga", 0.2377, 0.8043, 0.78], ["Ga", 0.231, 0.4581, 0.8075], ["Ga", 0.8248, 0.2807, 0.7775], ["O", 0.3144, 0.1345, 0.7131], ["O", 0.714, 0.3558, 0.6241], ["N", 0.6621, 0.8727, 0.8701], ["O", 0.1395, 0.847, 0.9596], ["N", 0.0668, 0.0298, 0.8212], ["N", 0.5163, 0.5885, 0.7749], ["Ga", 0.2282, 0.0213, 0.9427], ["O", 0.0242, 0.4967, 0.6199], ["Ga", 0.1799, 0.0297, 0.8863], ["B", 0.8175, 0.836, 0.9602], ["N", 0.6497, 0.1613, 0.8469], ["Ga", 0.865, 0.352, 0.6381], ["Ga", 0.1116, 0.2428, 0.9277], ["O", 0.9368, 0.9627, 0.963], ["Ga", 0.5656, 0.0658, 0.6941], ["O", 0.8148, 0.7595, 0.7298], ["N", 0.4334, 0.8863, 0.7952], ["O", 0.8497, 0.5337, 0.713], ["Ga", 0.3511, 0.3552, 0.6389], ["Ga", 0.9948, 0.0689, 0.7904], ["B", 0.9679, 0.7338, 0.6362], ["O", 0.2528, 0.7635, 0.7083], ["O", 0.9756, 0.348, 0.6699], ["O", 0.6112, 0.2927, 0.9627], ["O", 0.4613, 0.6791, 0.6594], ["N", 0.1143, 0.6728, 0.9039], ["N", 0.3831, 0.8704, 0.8604], ["O", 0.3978, 0.6325, 0.8198], ["O", 0.6845, 0.8328, 0.9618], ["O", 0.1939, 0.338, 0.9607], ["Ga", 0.301, 0.8253, 0.8977], ["Ga", 0.2789, 0.1244, 0.752], ["O", 0.5195, 0.9781, 0.9603], ["Ga", 0.4827, 0.0232, 0.7658], ["O", 0.9217, 0.4483, 0.8753], ["O", 0.8397, 0.0061, 0.7142], ["O", 0.9305, 0.0558, 0.6685], ["N", 0.9158, 0.65, 0.8385], ["Ga", 0.9857, 0.554, 0.8151], ["N", 0.6173, 0.1535, 0.9022], ["Ga", 0.7172, 0.5476, 0.8422], ["Ga", 0.4933, 0.5754, 0.6869], ["O", 0.5283, 0.0283, 0.6237], ["O", 0.6917, 0.6601, 0.6762], ["N", 0.6225, 0.8179, 0.6234], ["O", 0.303, 0.6921, 0.755], ["O", 0.5209, 0.5148, 0.6211], ["O", 0.2971, 0.9856, 0.9108], ["O", 0.2008, 0.6254, 0.6671], ["O", 0.0344, 0.3124, 0.9065], ["Ga", 0.4547, 0.1127, 0.6475], ["O", 0.8465, 0.7208, 0.6208], ["O", 0.9478, 0.6845, 0.6621], ["O", 0.6573, 0.8526, 0.7629], ["Ga", 0.3722, 0.4887, 0.9504], ["O", 0.6907, 0.8579, 0.8175], ["O", 0.8097, 0.1859, 0.9599], ["O", 0.8565, 0.6218, 0.9119], ["Ga", 0.746, 0.2956, 0.8742], ["B", 0.0382, 0.38, 0.6964], ["Ga", 0.0589, 0.2491, 0.7476], ["Ga", 0.267, 0.1739, 0.8303], ["Ga", 0.0104, 0.6692, 0.9369], ["O", 0.5691, 0.2288, 0.6776], ["O", 0.8422, 0.3753, 0.8101], ["O", 0.3518, 0.7095, 0.6192], ["N", 0.3225, 0.1728, 0.8678], ["Ga", 0.1668, 0.6703, 0.6347], ["N", 0.1009, 0.7853, 0.6218], ["Ga", 0.5136, 0.8164, 0.9454], ["O", 0.2704, 0.5763, 0.8784], ["O", 0.1335, 0.0928, 0.921], ["Ga", 0.8604, 0.6849, 0.696]]}, "definitions": "The barrier for holes is the channel's valence edge less the insulator's, and that for electrons is the insulator's conduction edge less the channel's. By our own rule, the glass's valence edge passes over one filled level for every 20 anions, which in oxides usually puts it 0.2 to 0.7 eV under the highest, and with nitrogen can put it further. Its conduction edge passes over up to as many empty levels that are spread over fewer than ten atoms.", "run_times": ["r²SCAN and HSE06 on the channel's crystal (4 atoms): 11 s on 16 vCPUs (Intel Xeon).", "melt, quench and vibrations of the glass with PET-MAD, 6 runs (129 atoms): 1,015 to 3,380 s each on 4 vCPUs (AMD EPYC, Intel Xeon).", "r²SCAN relaxation of the glass in the DFT code, 6 runs (129 atoms): 356 to 575 s each on 16 vCPUs (Intel Xeon).", "levels of the glass in the DFT code, once with HSE06 and twice with dielectric-dependent PBE0, 6 runs (129 atoms): 550 to 1,030 s each on 16 vCPUs (Intel Xeon).", "melt and quench of the insulator on the channel with PET-MAD, 10 runs (314 atoms): 778 to 2,896 s each on 16 vCPUs (AMD EPYC, Intel Xeon).", "r²SCAN relaxation of the stack in the DFT code, 10 runs (404 atoms): 396 to 1,041 s each on 16 vCPUs (Intel Xeon)."]}